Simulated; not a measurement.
{"formula": "Ta5Rh", "space_group": "C2/m", "property": "Bader charges", "method": {"name": "r²SCAN, with Bader's analysis of the density", "program": "our DFT code", "known_error": "In our tests on over 100 crystals, our DFT code's and VASP's mean charges of an element differed by 0.01 e in the median, and by about 0.3 e at most, in perchlorates, where our DFT code's match a calculation with all the electrons."}, "notes": ["Sites are numbered by element in the order of the structure's list, and are given only where an element's atoms differ by 0.05 e or more.", "A Bader charge is not an oxidation state: in a salt it's usually smaller, and in an alloy it also counts how the atoms share the space.", "Our own script averages the atoms' charges, and gives any maximum of the density on a bond between two like atoms of a non-metal or metalloid to those atoms.", "Electrons between the atoms, as in an electride, count as an atom's unless the density has a maximum there.", "The values leave out spin–orbit coupling."], "values": {"mean_charges_e": {"Ta": 0.28, "Rh": -1.38}, "charges_of_unlike_sites_e": {"Ta1": 0.09, "Ta2": 0.3, "Ta3": 0.34}, "mean_basin_volumes_Å3": {"Ta": 16.7, "Rh": 19.6}}, "structure": {"cell": {"a": 10.27, "b": 3.301, "c": 6.435, "beta": 108.91}, "sites": [["Ta", "2a", 0, 0, 0], ["Ta", "4i", 0.3351, 0, 0.1692], ["Ta", "4i", 0.3347, 0, 0.6658], ["Rh", "2c", 0, 0, 0.5]], "relaxed_in": "r²SCAN", "starting_structure": "a calculated one from the Alexandria database"}, "ground_state": {"method": "r²SCAN", "program": "our DFT code", "energy_above_hull_meV_per_atom": 0, "magnetic_order": "none"}, "run_times": {"this_property": ["Our DFT code, r²SCAN single point with Bader charges (6 atoms, 972 k-points): 39 s on 4 vCPUs (AMD EPYC)."]}}